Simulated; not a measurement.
{"step": "CH3CH2OH* → CH2CH2OH* + H*", "face": "Ru(0001)", "about": "Part of a network of reactions for the thermal atomic layer deposition of Ru on itself. The slab was cut from the crystal at rev-vdW-DF2's lattice (a = 2.711, c = 4.276 Å), and is 6.4 Å thick, with its lowest 50% of atoms held. In rev-vdW-DF2's tests of this slab with Cl, CO and an adatom, a finer k-mesh than the energies' moved an energy of adsorption by up to 0.01 eV (0.5%), a wider cell (where the site was the same) by 0.01 eV (0.6%), and more held layers by 0.07 eV (3.3%), where the percentages are of those energies' mean size.", "method": "Plane-wave PAW DFT in our DFT code. rev-vdW-DF2 made the structures and vibrations, from starts that learned potentials proposed, and r²SCAN+rVV10, optB88-vdW and RPBE are single points on those structures. optB88-vdW is close kin to rev-vdW-DF2, so their agreement shows little, and RPBE has no dispersion, so it binds large fragments too weakly. A star marks what is adsorbed. Each fragment is alone in its cell on a clean face, where a film that grows is crowded and rough. Energies are electronic, with no zero-point energy unless they say so. The slab is Ru64, with its lowest 32 atoms held, in a cell of 1.02 nm² by 22.5 Å, with a dipole correction. Its k-mesh is 2×2 shifted for structures and 3×3 shifted for energies, which are extrapolated from a Gaussian smearing of 0.2 eV. Each energy had a search for lower electronic states. rev-vdW-DF2's also tested for a magnet, and the other methods have spin only where it found one. Wavenumbers are with the slab held still, so by the reduced mass the stretch of a bond to one of its atoms is too low, by up to about half where that atom is much the lighter. Reactants and products are each at their lowest found, and apart, from runs that aren't among those timed here. Free molecules and solids were relaxed in rev-vdW-DF2 too, in cells and meshes of their own, and each method has one cutoff for them and the slab. Atoms count as bonded within 1.22 times the sum of their covalent radii plus 0.1 Å, and hollows of different stacking aren't told apart.", "search": "The learned potential PET-MAD began 18 scans and 40 guesses with the bonds half made, and refined the lowest, which it also tried at 24 other places. Another learned potential climbed from 32 copies of the lowest tops. DFT tried 1 of the lowest paths, and a lower one may exist. Moves between sites and conformers are taken to be faster than the step. One calculator jumped between all these structures, which is the likely cause of any warning on its trajectory's energy.", "known_errors": ["Against 15 barriers of small molecules on Ru, Rh, Ir and NiAl, derived from measurements (three are those of functionals that match molecular beams, one of them RPBE), the mean absolute error was 0.41 eV (46% of the mean size) in rev-vdW-DF2, 0.50 (55%) in r²SCAN+rVV10, 0.35 (39%) in optB88-vdW and 0.16 (18%) in RPBE. On average rev-vdW-DF2 put the 7 from the gas 0.56 eV (77%) too low, the 5 splittings on the surface 0.29 eV (31%) too low and the 3 recombinations 0.28 eV (22%) too high. In rev-vdW-DF2, 29 differences between them of over 0.2 eV (0.87 on average) were 58% off, and 86% had the right sign. So rev-vdW-DF2 missed our pass mark (0.2 eV and 25%, with differences under 50% off and 85% right in sign). RPBE met it. Trends between faces are barely tested. No measured case had a halogen, a precursor or a large ligand, or was on Mo or a silicide.", "A random 162 steps were searched again on PET-MAD alone, about three times as hard and from another seed. In rev-vdW-DF2 its top was over 0.1 eV lower (about 14% of a typical barrier) in 24, and that much higher in 11. Only 10 of the lower ones were converged saddles that lead to the products, and those were at most 0.5 eV lower.", "As a test of the program alone, VASP made r²SCAN+rVV10 single points on the same structures for 1099 steps of smaller fragments without spin. Its barriers differed from our DFT code's by a mean 0.004 eV (0.6% of their mean size), and by at most 0.03."], "outcome": "The top is a saddle that was converged on DFT's forces, with a negative curvature along its mode. DFT relaxations from its two sides gave the structures before and after it. Those could stop at 0.05 eV/Å, so either may be a shelf and no true minimum.", "top_above_the_reactants_eV": {"rev-vdW-DF2": 0.59, "r²SCAN+rVV10": 0.56, "optB88-vdW": 0.7, "RPBE": 0.87, "range": "0.31 eV, 46% of their mean size (0.14 eV without RPBE)"}, "top_above_the_free_molecule_eV": {"rev-vdW-DF2": -0.24, "r²SCAN+rVV10": -0.45, "optB88-vdW": -0.17, "RPBE": 0.84, "range": "1.29 eV, 304% of their mean size (0.28 eV without RPBE)", "signs": "differ, but only by RPBE's"}, "reaction_energy_eV": {"rev-vdW-DF2": -0.26, "r²SCAN+rVV10": -0.38, "optB88-vdW": -0.11, "RPBE": 0.13, "range": "0.51 eV, 232% of their mean size (0.27 eV without RPBE)", "signs": "differ, but only by RPBE's"}, "rates": {"about": "By transition-state theory, at kT/h over the highest in free energy of the top and the two sides, with no tunnelling, diffusion or count of equivalent paths. Where two fragments meet, a constant is per site, and is to be multiplied by both coverages. The adsorbate's atoms vibrate harmonically on a rigid slab, with imaginary modes and those under 50 cm⁻¹ raised to that, which understates the entropy of what is loosely bound.", "°C": [200, 300, 400], "forward": {"rev-vdW-DF2_zero_point_change_to_the_top_eV": -0.15, "rev-vdW-DF2_prefactor_over_the_top_at_300_°C_per_s": "6.3e+11", "log10_rate_constant_per_s": {"rev-vdW-DF2": [7.1, 7.9, 8.5], "r²SCAN+rVV10": [7.4, 8.2, 8.7], "optB88-vdW": [5.8, 6.9, 7.7], "RPBE": [4.1, 5.5, 6.4], "range": [3.3, 2.7, 2.3], "range_without_RPBE": [1.6, 1.3, 1.0]}}, "backward": {"rev-vdW-DF2_zero_point_change_to_the_top_eV": 0.0, "rev-vdW-DF2_prefactor_over_the_top_at_300_°C_per_s": "2.0e+13", "log10_rate_constant_per_s": {"rev-vdW-DF2": [4.1, 5.8, 7.0], "r²SCAN+rVV10": [3.1, 5.0, 6.2], "optB88-vdW": [4.6, 6.1, 7.3], "RPBE": [5.3, 6.8, 7.8], "range": [2.2, 1.8, 1.6], "range_without_RPBE": [1.5, 1.1, 1.1]}}, "from_the_gas": {"about": "Of an ideal gas that is trapped at every collision, and then either leaves or takes this step, on 15 sites a nm².", "collisions_per_site_and_s_at_10_Pa": [12000.0, 11000.0, 10000.0], "log10_chance_per_collision": {"rev-vdW-DF2": [-1.0, -1.5, -1.8], "r²SCAN+rVV10": [0.0, -0.1, -0.4], "optB88-vdW": [-1.7, -2.1, -2.3], "RPBE": [-12.5, -11.0, -9.9], "range": [12.5, 10.9, 9.5], "range_without_RPBE": [1.7, 2.0, 1.9]}}}, "in_rev-vdW-DF2": {"apart": {"CH3CH2OH*": "O to 1 Ru", "CH2CH2OH*": "C to 2 Ru; H to 1 Ru; O to 1 Ru", "H*": "H to 3 Ru"}, "along_the_path": {"before": {"eV_against_the_top_on_the_structures_mesh": -0.59, "parting_C1–H4_Å": 1.11, "bonded": "O to 1 Ru"}, "top": {"eV_against_the_top_on_the_structures_mesh": 0.0, "parting_C1–H4_Å": 1.52, "bonded": "C to 1 Ru; H to 1 Ru; O to 1 Ru"}, "after": {"eV_against_the_top_on_the_structures_mesh": -0.82, "parting_C1–H4_Å": 2.88, "bonded": "C to 2 Ru; H to 1 Ru; H to 3 Ru; O to 1 Ru"}}, "at_the_top": {"bonds_to_the_slab_Å": {"C1–Ru(s)": [2.31], "H4–Ru(s)": [1.71], "O8–Ru(s)": [2.23]}, "own_bonds_Å": {"C1–H2": 1.1, "C1–H3": 1.1, "C1–C5": 1.51, "C5–H6": 1.1, "C5–H7": 1.1, "C5–O8": 1.46, "O8–H9": 0.98}, "bader_charge_e": -0.13, "bader_charges_e": {"C1": -0.17, "H2": 0.03, "H3": 0.03, "H4": -0.04, "C5": 0.45, "H6": 0.03, "H7": 0.03, "O8": -1.05, "H9": 0.55}, "work_function_eV": {"clean": 5.3, "with_it": 4.38}, "d_band_centre_of_the_bonded_atoms_when_clean_eV": -1.46, "largest_move_of_a_slab_atom_Å": 0.08, "wavenumbers_cm-1": "966i 87 97 119 179 274 349 369 481 523 720 866 899 1014 1035 1128 1194 1295 1340 1380 1424 1688 2908 2929 2954 2975 3515", "structure_Å": "C1 0.00 0.00 2.38; H2 0.01 -0.92 2.98; H3 1.01 0.44 2.46; H4 -0.70 -0.86 1.34; C5 -1.07 0.92 2.91; H6 -0.94 1.11 3.99; H7 -2.08 0.51 2.75; O8 -1.10 2.22 2.25; H9 -0.26 2.70 2.42; Ru(s) 0.15 -0.08 0.07; Ru(s) -1.23 2.28 0.03"}}, "notes": ["No barrier was sought between the gas and its adsorbed state."], "run_times": ["a search for a fragment's poses with the learned potential PET-MAD (73 atoms): 153 s on 16 vCPUs (AMD EPYC).", "a search for a step's saddles with the learned potential PET-MAD (73 atoms): 321 s on 16 vCPUs (AMD EPYC).", "rev-vdW-DF2 search for a saddle and its ends in our DFT code, with the learned potential PET-MAD choosing the steps (73 atoms): 325 s on 16 vCPUs (AMD EPYC).", "rev-vdW-DF2 relaxation of a slab in our DFT code (64 atoms): 29 s on 16 vCPUs (AMD EPYC).", "rev-vdW-DF2 single point on a slab in our DFT code, with a search for lower electronic states, 3 runs (64 to 73 atoms): 16 to 310 s each on 16 vCPUs (AMD EPYC).", "r²SCAN+rVV10 single point on a slab in our DFT code, with a search for lower electronic states, 2 runs (64 to 73 atoms): 130 to 131 s each on 16 vCPUs (AMD EPYC).", "optB88-vdW single point on a slab in our DFT code, with a search for lower electronic states, 2 runs (64 to 73 atoms): 32 to 41 s each on 16 vCPUs (AMD EPYC).", "RPBE single point on a slab in our DFT code, with a search for lower electronic states, 2 runs (64 to 73 atoms): 24 to 32 s each on 16 vCPUs (AMD EPYC).", "searches for saddles and their ends with a learned potential, and not DFT (73 atoms): 27 s on one shared H100.", "rev-vdW-DF2 force constants of an adsorbate by finite differences in our DFT code, 2 runs (73 atoms): 286 to 473 s each on 16 vCPUs (AMD EPYC)."]}